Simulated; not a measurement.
{"formula": "Ti3AlO", "space_group": "Cmcm", "property": "plasma frequency and Fermi velocity", "method": {"name": "r²SCAN", "program": "The DFT code and BoltzTraP2 26.3.1", "known_error": "In our tests on 28 metals, its plasma frequencies missed the measured ones by 13% in the median and were mostly too high, most of all in the magnets Fe and FeSn, at 1.7 and 2.6 times the measured."}, "notes": ["BoltzTraP2 interpolated the bands from 684 irreducible k-points. The sums over the Fermi surface are at 300 K, without spin–orbit coupling. The plasma frequency is Drude's, unscreened. All electrons are taken to have one mean free path λ, which isn't calculated. Correlations that make electrons heavier are left out."], "values": {"plasma_frequency_eV": 3.04, "rms_fermi_velocity_1e5_m_per_s": 2.96, "resistivity_times_mean_free_path_1e-16_ohm_m2": 17.2, "lowest_plasma_frequency_eV": 2.06, "highest_plasma_frequency_eV": 4.08, "resistivity_times_mean_free_path_along_best_axis_1e-16_ohm_m2": 10.1, "resistivity_times_mean_free_path_along_worst_axis_1e-16_ohm_m2": 28.4}, "structure": {"cell": {"a": 3.018, "b": 10.685, "c": 8.498}, "sites": [["Ti", "4c", 0, 0.0327, 0.25], ["Ti", "8f", 0, 0.3693, 0.0288], ["Al", "4c", 0, 0.7474, 0.25], ["O", "4a", 0, 0, 0]], "relaxed_in": "r²SCAN", "starting_structure": "a calculated one from the Open Quantum Materials Database"}, "ground_state": {"method": "r²SCAN", "program": "dft", "energy_above_hull_meV_per_atom": 2, "magnetic_order": "none"}, "notes_on_the_results": {"notes": ["The plasma frequency is 4.08 eV along a, 2.62 along c and 2.06 along b, with a root mean square of 3.04. On their own k-mesh, these sums have 0.55 states per eV and atom at the Fermi level.", "The resistivity times λ is 10.1 × 10⁻¹⁶ Ω m² along a, 24.5 along c and 28.4 along b, with a harmonic mean of 17.2."]}, "run_times": {"this_property": ["r²SCAN single point with band energies, 5 runs (10 atoms, 432 k-points): from 8 s (bands at 120 k-points) to 13 s (bands at 320 k-points) on 16 vCPUs (AMD EPYC), summing to 53 s.", "BoltzTraP2, band interpolation and Boltzmann transport, 3 runs (10 atoms, 9 bands): from 3 s (120 irreducible k-points) to 5 s (684 irreducible k-points) on 4 vCPUs (AMD EPYC), summing to 11 s.", "Together these used 15 vCPU-minutes."]}}